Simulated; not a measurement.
{"formula": "SrCaMnTiO6", "space_group": "Pma2", "property": "relaxed structure and formation energy", "method": {"name": "r²SCAN+U (U = 1.7 eV on Mn and 1.4 eV on Ti)", "program": "dft", "known_error": "On oxides and halides with a U in our tests, it missed measured formation enthalpies by 0.03 eV per atom and volumes by 1% on average. Its competing phases and elements may have used any of our builds. Put on one zero, their energies agreed within 0.13 meV per atom in nine of ten, but about one magnetic run in fifty ended in another state."}, "notes": ["A learned potential took the relaxation's first steps, and DFT finished it. No distortion of lower symmetry was looked for, except any that an order of spins or orbitals brings, so the crystal may be unstable against one.", "The hull is built from a list of measured and predicted phases of these elements, in the same method. Most of those were relaxed by a learned potential and then loosely by DFT, which in a few left the potential's cell as it was.", "The energies of the metals with a U, and of O₂, F₂ and Cl₂, each have a shift that is fitted to measured formation enthalpies.", "A label such as O1 counts that element's sites, in the structure's order.", "The formation energy is relative to fcc Sr (ferromagnetic in r²SCAN, unlike the real metal; the moments lower that metal by about 8 meV per Sr atom), fcc Ca, Mn's fitted energy, Ti's fitted energy and O₂'s fitted energy.", "The relaxed crystal is itself among the listed phases, one from the Materials Project.", "Its gap is called direct or indirect in the zone of the magnetic cell, which is twice as large as the crystal's primitive cell and folds its bands.", "In our tests on oxides, the gap in r²SCAN with a U missed measured ones by 0.5 eV on average, and was about as often too wide as too narrow.", "r²SCAN+U can choose the wrong magnetic order, or give one to a crystal that really has none."], "structure": {"cell": {"a": 5.401, "b": 5.431, "c": 7.605}, "sites": [["Sr", "2c", 0.25, 0.2466, 0], ["Ca", "2c", 0.25, 0.2539, 0.488], ["Mn", "2c", 0.25, 0.7519, 0.2488], ["Ti", "2c", 0.25, 0.7517, 0.7399], ["O", "2a", 0, 0, 0.2218], ["O", "2a", 0, 0, 0.7679], ["O", "2b", 0, 0.5, 0.2851], ["O", "2b", 0, 0.5, 0.7106], ["O", "2c", 0.25, 0.704, 0.0021], ["O", "2c", 0.25, 0.8141, 0.4901]], "relaxed_in": "r²SCAN+U (U = 1.7 eV on Mn and 1.4 eV on Ti)", "before_relaxation": {"source": "a calculated one from the Materials Project", "space_group": "Pma2", "cell": {"a": 5.47, "b": 5.497, "c": 7.693}, "sites": [["Sr", "2c", 0.25, 0.2458, 0], ["Ca", "2c", 0.25, 0.257, 0.4923], ["Mn", "2c", 0.25, 0.7518, 0.2498], ["Ti", "2c", 0.25, 0.7529, 0.7404], ["O", "2a", 0, 0, 0.219], ["O", "2a", 0, 0, 0.7736], ["O", "2b", 0, 0.5, 0.2942], ["O", "2b", 0, 0.5, 0.7123], ["O", "2c", 0.25, 0.6982, 0.0043], ["O", "2c", 0.25, 0.8203, 0.4948]]}}, "values": {"formation_energy_eV_per_atom": -2.977, "energy_above_hull_meV_per_atom": 30, "band_gap_eV": 1.03, "gap_is_direct": true, "least_direct_gap_eV": 1.03, "density_g_per_cm3": 4.86, "volume_Å3_per_atom": 11.15, "magnetic_order": "antiferromagnetic", "kind_of_order_is_decided_in_this_method": true, "net_moment_μB_per_formula_unit": 0.0, "dimensions_of_bonding": 3, "is_polar": true, "nearest_neighbours_Å": {"Mn–O": 1.87, "Ti–O": 1.92, "Ca–O": 2.39, "Sr–O": 2.48}, "neighbours": {"Sr": "12 O at 2.48 to 2.95 Å [SrO₁₂ cuboctahedron]", "Ca": "11 O at 2.39 to 2.87 Å [1 more O at 3.04 Å]", "Mn": "6 O at 1.87 to 1.94 Å [MnO₆ octahedron]", "Ti": "6 O (2 at 1.92, 3 at 1.93 and 1 at 2.01 Å) [TiO₆ octahedron]", "O1": "2 Mn at 1.92 Å (168° apart), 2 Sr at 2.54 Å and 2 Ca at 2.80 Å", "O2": "2 Ti at 1.92 Å (167° apart), 2 Sr at 2.59 Å and 2 Ca at 2.87 Å", "O3": "2 Mn at 1.94 Å (164° apart), 2 Ca at 2.45 Å and 2 Sr at 2.90 Å", "O4": "2 Ti at 1.93 Å (167° apart), 2 Ca at 2.54 Å and 2 Sr at 2.93 Å", "O5": "1 Mn at 1.89 Å, 1 Ti at 2.01 Å (Mn–O–Ti 165°) and 4 Sr (1 at 2.48, 2 at 2.71 and 1 at 2.95 Å)", "O6": "1 Mn at 1.87 Å, 1 Ti at 1.93 Å (Mn–O–Ti 159°) and 3 Ca (1 at 2.39 and 2 at 2.73 Å)"}, "shortest_distances_of_other_pairs_Å": {"Ca–Mn": 3.26, "Sr–Mn": 3.29, "Ca–Ti": 3.31, "Sr–Ti": 3.34, "Sr–Ca": 3.71, "Mn–Ti": 3.73, "Ca–Ca": 3.8, "Sr–Sr": 3.8, "Mn–Mn": 3.81, "Ti–Ti": 3.82}, "lowest_mixture_of_other_formulas": [{"formula": "Sr3MnTi2O9", "space_group": "P-3m1", "share_of_atoms": 0.5, "formation_energy_eV_per_atom": -3.16, "structure_is_from": "Alexandria"}, {"formula": "Ca2Mn3O8", "space_group": "C2/m", "share_of_atoms": 0.217, "formation_energy_eV_per_atom": -2.432, "structure_is_from": "the Materials Project"}, {"formula": "CaTiO3", "space_group": "Pnma", "share_of_atoms": 0.167, "formation_energy_eV_per_atom": -3.455, "structure_is_from": "the Materials Project"}, {"formula": "Ca2MnO4", "space_group": "I4_1/acd", "share_of_atoms": 0.117, "formation_energy_eV_per_atom": -2.784, "structure_is_from": "the Materials Project"}], "energy_above_that_mixture_meV_per_atom": 30}, "notes_on_the_results": {"notes": ["Through its 12 O, Sr shares faces with 4 Sr, 2 Ca, 4 Mn and 4 Ti, and corners with 4 Sr and 8 Ca. Through its 11 O, Ca shares faces with 2 Sr, 2 Ca, 3 Mn and 3 Ti, edges with 2 Ca, 1 Mn and 1 Ti, and corners with 8 Sr and 2 Ca. Through its 6 O, Mn shares faces with 4 Sr and 3 Ca, an edge with 1 Ca, and corners with 4 Mn (Mn–O–Mn 164 to 168°) and 2 Ti. Through its 6 O, Ti shares faces with 4 Sr and 3 Ca, an edge with 1 Ca, and corners with 2 Mn and 4 Ti (Ti–O–Ti 167°).", "Another structure of this formula, one from the Materials Project in space group P2_1, lies 19 meV per atom below the crystal. That structure has a formation energy of −2.996 eV per atom and 11.1 Å³ per atom, and is listed with 20 atoms in its primitive cell. On its own mesh of k-points, that structure's gap is 1.9 eV in r²SCAN+U (a full calculation may find another magnetic order, and a gap that differs by about 1 eV).", "Occupations of the d shells' natural orbitals, out of 1 for each spin, with U = 1.7 eV on Mn and 1.4 eV on Ti: Mn, majority 0.99 × 3, 0.47, 0.46 and minority 0.32, 0.30, 0.15 × 3; Ti, 0.30, 0.28, 0.18 × 3 in both spins."]}, "run_times": {"relaxation_and_ground_state": ["r²SCAN+U single point, 12 runs (20 atoms): from 22 s (36 k-points, spin-polarised) to 50 s (96 k-points, spin-polarised, light settings) on 4 vCPUs (AMD EPYC), summing to 7.2 min.", "r²SCAN+U single point, 20 runs (spin-polarised): from 14 s (20 atoms, 120 k-points, light settings) to 65 s (40 atoms, 100 k-points) on 16 vCPUs, summing to 11 min.", "r²SCAN+U search for the lowest filling of the orbitals (20 atoms, 18 k-points, spin-polarised, light settings): 51 s on 4 vCPUs (AMD EPYC).", "r²SCAN+U relaxation, 2 runs (spin-polarised): 31 s (20 atoms, 90 k-points, 6 steps) and 42 s (40 atoms, 18 k-points, 5 steps) on 16 vCPUs (AMD EPYC).", "r²SCAN+U single point with band energies, 2 runs (40 atoms, 100 k-points, spin-polarised): 56 s (bands at 5 k-points) and 97 s (bands at 47 k-points) on 16 vCPUs (AMD EPYC).", "Together these used 4.4 vCPU-hours."]}}